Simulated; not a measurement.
{"material": "Li", "structure_type": "space group Fm-3m", "space_group": "Fm-3m (225)", "method": "Plane-wave PAW DFT, on a perfect, fully ordered crystal. r²SCAN, PBEsol and RPBE each relaxed it at 0 K within its space group, and searched its primitive cell for a lower electronic or magnetic state. Each keeps its own lattice. The main method is r²SCAN, whose lattice and moments any further method takes, with no such search. Spin–orbit coupling is left out unless it's named. The linearised Boltzmann equation was solved with harmonic phonons and their couplings from density-functional perturbation theory. It leaves out thermal expansion, anharmonicity, defects, and scattering by other electrons or by spins. A mean resistivity is that of the mean conductivity. A mean free path is the Fermi surface's ρλ over the resistivity, unless it's weighted by the current.", "lab_check": "This method passed its lab check on elemental metals. At room temperature the main method differed from the measured phonon-limited resistivities of 7 nonmagnetic cubic metals by 8% on average (6 too low), and gave no value for one hexagonal one. In the one magnet, whose scattering by spins it leaves out, it was 55% too low. It differed from less certain values for Ru by 13% on average (all too low).", "conventional_cell_by_method": {"r²SCAN": {"a_A": 4.3806}, "PBEsol": {"a_A": 4.3227}, "RPBE": {"a_A": 4.3824}}, "primitive_cell_in_r²SCAN": {"vectors_A": [[0.0, 2.1903, 2.1903], [2.1903, 0.0, 2.1903], [2.1903, 2.1903, 0.0]], "fractional_sites": [["Li", 0.0, 0.0, 0.0]]}, "by_method": {"r²SCAN": {"resistivity_uohm_cm": {"295 K": 8.75, "373 K": 11.3, "673 K": 20.5}, "at_295_K": {"mean_free_path_nm": 11.0, "current_weighted_mean_free_path_nm": 11.9}, "on_the_0_K_Fermi_surface": {"electron_phonon_coupling": 0.374, "transport_coupling": 0.385, "log_mean_phonon_meV": 19.1, "squared_plasma_energy_eV2": 47.5}}, "PBEsol": {"resistivity_uohm_cm": {"295 K": 9.72, "373 K": 12.5, "673 K": 22.4}, "at_295_K": {"mean_free_path_nm": 9.69, "current_weighted_mean_free_path_nm": 10.5}, "on_the_0_K_Fermi_surface": {"electron_phonon_coupling": 0.403, "transport_coupling": 0.409, "log_mean_phonon_meV": 18.0, "squared_plasma_energy_eV2": 44.1}}, "RPBE": {"resistivity_uohm_cm": {"295 K": 9.08, "373 K": 11.7, "673 K": 21.1}, "at_295_K": {"mean_free_path_nm": 10.6, "current_weighted_mean_free_path_nm": 11.4}, "on_the_0_K_Fermi_surface": {"electron_phonon_coupling": 0.367, "transport_coupling": 0.37, "log_mean_phonon_meV": 18.9, "squared_plasma_energy_eV2": 43.4}}}, "mean_resistivity_at_295_K": {"range_across_methods_as_percent_of_their_mean": 10.0, "over_copper's_in_the_same_functional": {"r²SCAN": 5.28, "PBEsol": 5.99, "RPBE": 4.87}}, "convergence_in_r²SCAN_at_295_K": {"meshes": {"electrons": [25, 25, 25], "phonons": [5, 5, 5], "scattering": [24, 24, 24]}, "compared_with": {"electrons": [35, 35, 35], "phonons": [7, 7, 7], "scattering": [34, 34, 34]}, "largest_change_of_the_resistivity_along_an_axis_percent": -0.2}, "run_times": ["r²SCAN relaxation of the crystal, with a search for lower electronic states, in the DFT code (1 atoms): 13 s on 32 vCPUs (AMD EPYC 9755).", "PBEsol relaxation of the crystal, with a search for lower electronic states, in the DFT code (1 atoms): 10 s on 32 vCPUs (Intel Xeon).", "RPBE relaxation of the crystal, with a search for lower electronic states, in the DFT code (1 atoms): 8 s on 32 vCPUs (AMD EPYC).", "r²SCAN phonons and phonon-limited resistivity, in the DFT code, 2 runs (1 atoms): 45 to 61 s each on 32 vCPUs (AMD EPYC, Intel Xeon).", "PBEsol phonons and phonon-limited resistivity, in the DFT code, 2 runs (1 atoms): 45 to 55 s each on 32 vCPUs (AMD EPYC, Intel Xeon).", "RPBE phonons and phonon-limited resistivity, in the DFT code, 2 runs (1 atoms): 38 to 42 s each on 32 vCPUs (AMD EPYC).", "r²SCAN phonons and phonon-limited resistivity, in the DFT code (1 atoms): 40 s on one H100."]}